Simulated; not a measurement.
{"formula": "Y4As3", "space_group": "R-3m", "property": "magnetic ground state among collinear orders", "method": {"name": "r²SCAN+rVV10", "program": "dft", "known_error": "On metals with no moment on V to Ni or in an f shell in our tests, it told rightly whether a magnet has a net moment or is an antiferromagnet in 4 of 7, gave moments to 7 of 18 that have no magnetic order, and made weak magnets' moments several times too large. Its competing phases and elements may have used any of our builds. Put on one zero, their energies agreed within 0.13 meV per atom in nine of ten, but about one magnetic run in fifty ended in another state."}, "notes": ["The moments are spins alone, and a site's is that within a sphere whose radius is about 0.4 of its atom's shortest bond.", "A label such as Y1 counts that element's sites, in the structure's order."], "caution": "Some of these results are doubtful; see the notes after them.", "structure": {"cell": {"a": 4.064, "c": 39.206}, "sites": [["Y", "6c", 0, 0, 0.1265], ["Y", "6c", 0, 0, 0.2913], ["As", "3a", 0, 0, 0], ["As", "6c", 0, 0, 0.4196]], "relaxed_in": "r²SCAN+rVV10", "starting_structure": "a calculated one from the Open Quantum Materials Database"}, "values": {"magnetic_order": "antiferromagnetic", "kind_of_order_is_decided_in_this_method": true, "net_moment_μB_per_formula_unit": 0.0, "site_moments_μB": {"Y1": [0.08, -0.08]}, "list_of_orders": [{"order": "the ground state's order", "energy_meV_per_magnetic_atom": -12.6}, {"order": "parallel spins", "energy_meV_per_magnetic_atom": 0}, {"order": "no moments", "energy_meV_per_magnetic_atom": 74}]}, "ground_state": {"method": "r²SCAN+rVV10", "program": "dft", "energy_above_hull_meV_per_atom": 51}, "notes_on_the_results": {"notes": ["By their coarse meshes of k-points, the list's energies can be several meV off.", "Spins are opposed in all of the Y1–Y1 pairs at 3.93 Å and in none at 4.06 Å. The spins form alternating (001) layers, 3.1 to 9.9 Å apart. Only some starts reach its moments, and DFT often gives such a metal moments that the real one lacks, so this one's may not be real.", "This is the lowest state found from six collinear starts. The list's distances and energies, per magnetic atom, are from rougher runs with fewer k-points, on the structure relaxed from parallel spins. With the two compared states relaxed and with the full k-points, this state lies 14.7 meV per magnetic atom below parallel spins. Most of the moment lies outside the spheres of the atoms that count as magnetic, so these energies aren't couplings between those atoms' spins. The atoms that count as magnetic here are half of the Y."]}}